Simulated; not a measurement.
{"formula": "Ca2HgO2Cl2", "space_group": "C2/m", "property": "spin–orbit splittings at the band edges", "method": {"name": "r²SCAN with spin–orbit coupling", "program": "dft", "known_error": "In our tests on 11 semiconductors with no atom heavier than tellurium, r²SCAN's split-off energies were typically 5% under the measured ones (in Carrier and Wei, arXiv:cond-mat/0403409), while its gaps are usually too narrow, and its spin splittings have had only one test against measurement (Sakano et al., arXiv:1205.3005)."}, "notes": ["The bands, and so the gap, were made self-consistent with spin–orbit coupling, with no atom moved.", "The crystal has an inversion, which with time reversal keeps every level twofold, so no band's spins are split.", "Coordinates of k are in the reciprocal axes of the conventional cell.", "The remaining notes are on the crystal's structure and ground state.", "The gap in r²SCAN is typically 20 to 30% too narrow, by our tests."], "structure": {"cell": {"a": 12.668, "b": 3.777, "c": 6.739, "beta": 115.73}, "sites": [["Ca", "4i", 0.2344, 0, 0.771], ["Hg", "2a", 0, 0, 0], ["O", "4i", 0.1657, 0, 0.0345], ["Cl", "4i", 0.3842, 0, 0.5602]], "relaxed_in": "r²SCAN", "starting_structure": "a calculated one, made by putting other elements into a structure from the Materials Project or the Crystallography Open Database and relaxing it with the learned potential PET-OMat"}, "values": {"r²SCAN_gap_without_the_coupling_eV": 3.88, "r²SCAN_gap_with_the_coupling_eV": 3.83, "valence_top_at": "zone-boundary point k = (1, 0, 0)", "conduction_bottom_at": "Γ", "valence_spin_splitting_meV": 0, "valence_spin_splitting_coefficient_α_eV_Å": 0, "conduction_spin_splitting_meV": 0, "conduction_spin_splitting_coefficient_α_eV_Å": 0}, "ground_state": {"method": "r²SCAN", "program": "dft", "energy_above_hull_meV_per_atom": 0, "magnetic_order": "none"}, "notes_on_the_results": {"notes": ["Without the coupling, neither edge is a threefold level that lies clear of the other bands, so no split-off energy is given."]}, "run_times": {"this_property": ["r²SCAN+SOC single point with band energies (7 atoms, 60 k-points, with a search for the band edges over many further k-points): 17 s on 16 vCPUs (Intel Xeon)."]}}